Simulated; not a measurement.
{"formula": "SrAg2BS4", "space_group": "I-42m", "property": "Bader charges", "method": {"name": "r²SCAN, with Bader's analysis of the density", "program": "our DFT code", "known_error": "In our tests on over 100 crystals, our DFT code's and VASP's mean charges of an element differed by 0.01 e in the median, and by about 0.3 e at most, in perchlorates, where our DFT code's match a calculation with all the electrons."}, "notes": ["A Bader charge is not an oxidation state: in a salt it's usually smaller, and in an alloy it also counts how the atoms share the space.", "Our own script averages the atoms' charges, and gives any maximum of the density on a bond between two like atoms of a non-metal or metalloid to those atoms.", "Electrons between the atoms, as in an electride, count as an atom's unless the density has a maximum there."], "structure": {"cell": {"a": 6.524, "c": 7.339}, "sites": [["Ag", "4d", 0, 0.5, 0.25], ["Sr", "2a", 0, 0, 0], ["B", "2b", 0, 0, 0.5], ["S", "8i", 0.1756, 0.1756, 0.3569]], "relaxed_in": "r²SCAN", "starting_structure": "a calculated one from the Alexandria database"}, "values": {"mean_charges_e": {"Ag": 0.43, "Sr": 1.56, "B": 1.65, "S": -1.02}, "mean_basin_volumes_Å3": {"Ag": 19.6, "Sr": 18.3, "B": 3.7, "S": 23.8}}, "ground_state": {"method": "r²SCAN", "program": "our DFT code", "energy_above_hull_meV_per_atom": 3, "magnetic_order": "none"}, "run_times": {"this_property": ["Our DFT code, r²SCAN single point with Bader charges (8 atoms, 576 k-points): 26 s on 4 vCPUs (AMD EPYC)."]}}